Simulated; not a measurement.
{"formula": "Ti2RhIrAs2", "space_group": "Pm", "property": "point defect", "of": {"defect": "As vacancy", "site": ["As", "1b", 0.1239, 0.5, 0.875]}, "method": {"name": "HSE06 supercell at one k-point, with the atoms held where r²SCAN left them after a search in PBEsol, and corrected for its size", "program": "VASP 6.6.1, with our DFT code for the band gap and the permittivities, and pydefect 0.10.1 for the correction"}, "notes": ["Each charge's spin was chosen at a k-point that splits degenerate levels, and in PBEsol unless another came close there, so a higher one may be the true one.", "The remaining notes are on the crystal's structure and ground state.", "The gap in r²SCAN is typically 20 to 30% too narrow, by our tests."], "caution": "Some of these results are doubtful; see the notes after them.", "values": {"host_band_gap_eV": 1.73, "stable_charges": [1, 0, -1, -2, -3], "further_charges_may_be_stable": true, "transition_levels": [{"charges": "+1/0", "above_valence_band_eV": 0.64, "below_conduction_band_eV": 1.08}, {"charges": "0/-1", "above_valence_band_eV": 0.86, "below_conduction_band_eV": 0.86}, {"charges": "-1/-2", "above_valence_band_eV": 0.93, "below_conduction_band_eV": 0.8}, {"charges": "-2/-3", "above_valence_band_eV": 1.37, "below_conduction_band_eV": 0.36}]}, "structure": {"cell": {"a": 7.2, "b": 4.158, "c": 13.784, "beta": 100.03}, "sites": [["Ti", "1a", 0, 0, 0], ["Ti", "1a", 0.2481, 0, 0.7498], ["Ti", "1a", 0.4985, 0, 0.5006], ["Ti", "1a", 0.7496, 0, 0.2486], ["Ti", "1b", 0.0017, 0.5, 0.5008], ["Ti", "1b", 0.2491, 0.5, 0.2484], ["Ti", "1b", 0.4999, 0.5, 0.0008], ["Ti", "1b", 0.7517, 0.5, 0.751], ["Rh", "1a", 0.187, 0, 0.5628], ["Rh", "1a", 0.6875, 0, 0.0615], ["Rh", "1a", 0.9373, 0, 0.8132], ["Rh", "1b", 0.1865, 0.5, 0.0616], ["Ir", "1a", 0.4375, 0, 0.3124], ["Ir", "1b", 0.4377, 0.5, 0.813], ["Ir", "1b", 0.688, 0.5, 0.5627], ["Ir", "1b", 0.9373, 0.5, 0.3127], ["As", "1a", 0.1251, 0, 0.3755], ["As", "1a", 0.3745, 0, 0.1239], ["As", "1a", 0.6256, 0, 0.8752], ["As", "1a", 0.8759, 0, 0.6259], ["As", "1b", 0.1239, 0.5, 0.875], ["As", "1b", 0.374, 0.5, 0.625], ["As", "1b", 0.6247, 0.5, 0.375], ["As", "1b", 0.8744, 0.5, 0.1241]], "relaxed_in": "r²SCAN", "starting_structure": "a calculated one from the Open Quantum Materials Database"}, "ground_state": {"method": "r²SCAN", "program": "our DFT code", "energy_above_hull_meV_per_atom": 0, "magnetic_order": "none"}, "notes_on_the_results": {"notes": ["Charges from +3 to −3 were calculated, in a supercell of 96 atoms whose images lie 11.0 Å apart. There, at one mean-value k-point, away from Γ, VASP relaxed 19 defect structures with PBEsol, and then, with r²SCAN, the best at each charge that the defect held. A relaxation stops, often at its first step in the second functional, once it is predicted to gain under 4 meV more in the first or 8 meV in the second, and that gain is counted. One that runs out of steps may have up to 50 meV left. The size correction (after Kumagai and Oba) uses a static permittivity of 24. Of three sites it is on the one that is lowest at a charge of +1, by 0.03 and 0.07 eV in PBEsol. Its other charges were started only there, and on another site its levels may differ. Of the eight sites that As has, only three were calculated.", "VASP then ran HSE06 on five of the defect's structures and on the perfect cell, with the atoms held. Those are the states that were stable in r²SCAN or might become so, and the hybrid hasn't tested any other charge. The valence-band top is the perfect cell's highest level, moved by r²SCAN's step from its k-point to the true top, and the gap of 1.7 eV is HSE06's by our DFT code. These values leave out spin–orbit coupling, which narrows the ground state's gap by 0.10 eV.", "As the Fermi level rises through the gap, the defect's charge seems to go from +1 to 0, then −1, then −2, then −3. (+1/0) lies 0.64 eV above the valence-band top and 1.08 eV below the conduction-band bottom. (0/−1) lies 0.86 eV above the valence-band top and 0.86 eV below the conduction-band bottom. (−1/−2) lies 0.93 eV above the valence-band top and 0.80 eV below the conduction-band bottom. (−2/−3) lies 1.37 eV above the valence-band top and 0.36 eV below the conduction-band bottom.", "Counting from the valence-band top, the study from r²SCAN's energies, in the same gap, has (+1/0) at 0.63 eV; (0/−1) at 0.88 eV; (−1/−2) at 0.99 eV; (−2/−3) at 1.28 eV.", "At a charge of +1, its 3 nearest Rh (at first 2.54 Å away) move about 0.05 Å inwards, its nearest Ir (at first 2.55 Å away) moves by under 0.05 Å on average, and its 6 nearest Ti (at first 2.92 to 2.95 Å away) move about 0.05 Å outwards. At a charge of 0, with one unpaired electron and 69% of the atoms' spin on three Ti, its 3 nearest Rh (at first 2.54 Å away) move about 0.05 Å inwards, its nearest Ir (at first 2.55 Å away) moves about 0.05 Å outwards, and its 6 nearest Ti (at first 2.92 to 2.95 Å away) move by under 0.05 Å on average. At a charge of −1, with two unpaired electrons and 70% of the atoms' spin on five Ti, its 3 nearest Rh (at first 2.54 Å away) move by under 0.05 Å on average, its nearest Ir (at first 2.55 Å away) moves about 0.05 Å outwards, and its 6 nearest Ti (at first 2.92 to 2.95 Å away) move by under 0.05 Å on average. At a charge of −2, with three unpaired electrons and 77% of the atoms' spin on six Ti, its 3 nearest Rh (at first 2.54 Å away) move about 0.05 Å outwards, its nearest Ir (at first 2.55 Å away) moves about 0.05 Å outwards, and its 6 nearest Ti (at first 2.92 to 2.95 Å away) move about 0.05 Å inwards. At a charge of −3, with two unpaired electrons and 58% of the atoms' spin on three Ti, its 3 nearest Rh (at first 2.54 Å away) move about 0.05 Å outwards, its nearest Ir (at first 2.55 Å away) moves about 0.1 Å outwards, and its 6 nearest Ti (at first 2.92 to 2.95 Å away) move about 0.05 Å inwards.", "The study in r²SCAN has these doubts, which the hybrid hasn't tested. A separate search, for the crystal's doping limits, found this defect lower, with a formation energy at the valence-band top of 8.18 eV at a charge of −4, though perhaps on another site. So a stable charge or a level may be missing or wrong here.", "In r²SCAN another spin lay about as low at a charge of −1. The hybrid wasn't run with that spin, so such a charge may be more stable than it seems here.", "The charges 0 and −1 are stable by 0.11 eV at most, which is within this method's error, so they may not all be stable."], "on_the_method": {"known_error": "This sort of defect wasn't checked systematically, but donors' levels deeper than 0.1 eV were 0.3 eV from measured ones on average, and anion vacancies' 0.5 eV."}}, "run_times": {"this_property": ["Our DFT code, r²SCAN single point (24 atoms, 30 k-points): 29 s on 4 vCPUs (AMD EPYC).", "Our DFT code, HSE06 single point with band energies (24 atoms, 40 k-points, bands at 4 k-points): 4.5 min on 32 vCPUs (AMD EPYC).", "Our DFT code, r²SCAN single point with band energies (24 atoms, 48 k-points, bands at 4 k-points): 16 s on 16 vCPUs (AMD EPYC).", "Our DFT code, r²SCAN DFPT Γ-point phonons, permittivity and Born charges with their ground state (24 atoms, 70 k-points, further k-points of its own for the field's response): 5.5 min on 16 vCPUs (AMD EPYC).", "pydefect, finite-size charge corrections, 26 runs: 2 to 4 s each on 4 vCPUs, summing to 62 s.", "Its runs, timed or not, include those on the perfect crystal, and the semilocal search for the defect's structures."]}}